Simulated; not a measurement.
{"formula": "KNaS", "space_group": "Pnma", "property": "point defect", "of": {"defect": "Mn on Na's site"}, "method": {"name": "HSE06 supercell at one k-point, with the atoms held where r²SCAN left them after a search in PBEsol, and corrected for its size", "program": "VASP 6.6.1, with our DFT code for the band gap and the permittivities, and pydefect 0.10.1 for the correction", "known_error": "Twelve levels of V to Ni in five semiconductors, none an oxide or halide, lay 0.2 eV too near the valence band on average and up to 0.75."}, "notes": ["Charges from +4 to 0 were calculated, in a supercell of 48 atoms whose images lie 11.4 Å apart. There, at one mean-value k-point, away from Γ, VASP relaxed 30 defect structures with PBEsol, and then, with r²SCAN, the best at each charge that the defect held. A relaxation stops, often at its first step in the second functional, once it is predicted to gain under 4 meV more in the first or 8 meV in the second, and that gain is counted. One that runs out of steps may have up to 50 meV left. The size correction (after Kumagai and Oba) uses a static permittivity of 7.4 to 8.1 by axis.", "VASP then ran HSE06 on four of the defect's structures and on the perfect cell, with the atoms held. Those are the states that were stable in r²SCAN or might become so, with any other spin that lay lowest in PBEsol but that neither of the two could hold, and the hybrid hasn't tested any other charge. The valence-band top is the perfect cell's highest level, moved by r²SCAN's step from its k-point to the true top, and the gap of 3.6 eV is HSE06's by our DFT code.", "Where Mn has a partly filled d or f shell, its levels are less sure, since its structures and spins come from semilocal functionals, and a hybrid too can misplace such a shell.", "Only the nearest neighbours are listed, so longer bonds may be left out.", "The remaining notes are on the crystal's structure and ground state.", "The gap in r²SCAN is typically 20 to 30% too narrow, by our tests."], "caution": "Some of these results are doubtful; see the notes after them.", "structure": {"cell": {"a": 7.783, "b": 4.632, "c": 8.297}, "sites": [["K", "4c", 0.0121, 0.25, 0.1845], ["Na", "4c", 0.146, 0.25, 0.5757], ["S", "4c", 0.282, 0.25, 0.8953]], "relaxed_in": "r²SCAN", "starting_structure": "a calculated one from the Materials Project"}, "values": {"host_band_gap_eV": 3.62, "stable_charges": [1, 0], "further_charges_may_be_stable": true, "transition_levels": [{"charges": "+1/0", "above_valence_band_eV": null, "below_conduction_band_eV": null}]}, "ground_state": {"method": "r²SCAN", "program": "our DFT code", "energy_above_hull_meV_per_atom": 0, "magnetic_order": "none"}, "notes_on_the_results": {"notes": ["As the Fermi level rises through the gap, the defect's charge goes from +1 to 0. (+1/0) isn't settled: at a charge of 0, a further electron may well be held like the one before it, but this method can't show by how much. It isn't known whether the defect can turn negative.", "Counting from the valence-band top, the study from r²SCAN's energies, in the same gap, has (+1/0) at 3.58 eV.", "At a charge of +1, with five unpaired electrons and 98% of the atoms' spin on one Mn, it has 4 S at 2.55 to 2.58 Å and 3 K at 3.36 to 3.45 Å, where Na had 4 S at 2.81 to 2.86 Å and 3 K at 3.29 to 3.41 Å.", "These further numbers aren't settled. By HSE06's own states, at +3, +2, +1 and 0, (+1/0) lies 0.16 eV inside the conduction band.", "HSE06 often makes so wide a gap too narrow, by a few tenths of an eV or, in the widest, by over 2 eV, so levels may lie further from one edge or both than is given, and one just inside the true gap may be missed."]}, "run_times": {"this_property": ["Our DFT code, r²SCAN single point (12 atoms, 45 k-points): 6 s on 4 vCPUs (Intel Xeon Platinum 8488C).", "Our DFT code, HSE06 single point (12 atoms, 16 k-points): 25 s on 16 vCPUs (Intel Xeon).", "Our DFT code, r²SCAN single point with band energies (12 atoms, 72 k-points, bands at 4 k-points): 12 s on 4 vCPUs (Intel Xeon).", "Our DFT code, r²SCAN DFPT Γ-point phonons, permittivity and Born charges with their ground state (12 atoms, 45 k-points, further k-points of its own for the field's response): 42 s on 4 vCPUs (AMD EPYC 9R45).", "pydefect, finite-size charge corrections, 29 runs: 1 to 5 s each on 4 vCPUs, summing to 68 s.", "Its runs, timed or not, include those on the perfect crystal, and the semilocal search for the defect's structures."]}}